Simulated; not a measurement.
{"formula": "K2AgGaF6", "space_group": "Fm-3m", "property": "relaxed structure and formation energy", "method": {"name": "r²SCAN", "program": "dft", "known_error": "On oxides and halides in our tests, it missed measured formation enthalpies by 0.07 eV per atom and volumes by 1% on average. Its competing phases and elements may have used any of our builds. Put on one zero, their energies agreed within 0.13 meV per atom in nine of ten, but about one magnetic run in fifty ended in another state."}, "notes": ["A learned potential took the relaxation's first steps, and DFT finished it. No distortion of lower symmetry was looked for, except any that an order of spins or orbitals brings, so the crystal may be unstable against one.", "The hull is built from a list of measured and predicted phases of these elements, in the same method. Most of those were relaxed by a learned potential and then loosely by DFT, which in a few left the potential's cell as it was.", "In our tests the cohesive energies of 22 transition metals missed by 0.4 eV per atom on average, and a compound carries its elements' errors in proportion.", "The formation energy is relative to bcc K, fcc Ag, α-Ga and F₂ molecules.", "Our list of phases has no other structure of this formula, so none was compared.", "The relaxed crystal is itself among the listed phases, one from the Materials Project.", "r²SCAN puts Cu's and Ag's filled d levels too high, so such a compound's gap is typically 1 to 2 eV too narrow, and can close."], "structure": {"cell": {"a": 8.508}, "sites": [["K", "8c", 0.25, 0.25, 0.25], ["Ag", "4a", 0, 0, 0], ["Ga", "4b", 0.5, 0.5, 0.5], ["F", "24e", 0.278, 0, 0]], "relaxed_in": "r²SCAN", "before_relaxation": {"source": "a calculated one from the Materials Project", "space_group": "Fm-3m", "cell": {"a": 8.684}, "sites": [["K", "8c", 0.25, 0.25, 0.25], ["Ag", "4a", 0, 0, 0], ["Ga", "4b", 0.5, 0.5, 0.5], ["F", "24e", 0.2783, 0, 0]]}}, "values": {"formation_energy_eV_per_atom": -2.672, "energy_above_hull_meV_per_atom": 12, "cohesive_energy_eV_per_atom": 3.94, "band_gap_eV": 2.84, "gap_is_direct": true, "least_direct_gap_eV": 2.84, "density_g_per_cm3": 3.99, "volume_Å3_per_atom": 15.4, "magnetic_order": "none", "dimensions_of_bonding": 3, "is_polar": false, "nearest_neighbours_Å": {"Ga–F": 1.89, "Ag–F": 2.36, "K–F": 3.02}, "neighbours": {"K": "12 F at 3.02 Å [KF₁₂ cuboctahedron]", "Ag": "6 F at 2.36 Å [AgF₆ octahedron]", "Ga": "6 F at 1.89 Å [GaF₆ octahedron]", "F": "1 Ga at 1.89 Å, 1 Ag at 2.36 Å (Ga–F–Ag 180°) and 4 K at 3.02 Å"}, "shortest_distances_of_other_pairs_Å": {"K–Ag": 3.68, "K–Ga": 3.68}, "lowest_mixture_of_other_formulas": [{"formula": "K2GaF5", "space_group": "C2/m", "share_of_atoms": 0.8, "formation_energy_eV_per_atom": -3.066, "structure_is_by_analogy": true}, {"formula": "AgF", "space_group": "P6_3/mmc", "share_of_atoms": 0.2, "formation_energy_eV_per_atom": -1.159, "structure_is_from": "our own calculations"}], "energy_above_that_mixture_meV_per_atom": 12}, "notes_on_the_results": {"notes": ["Through its 6 F, Ag shares corners with 6 Ga. Through its 6 F, Ga shares corners with 6 Ag. That count leaves out K.", "The AgF in the mixture lies 20 meV per atom below a measured form, which is in space group Fm-3m (COD 9008598).", "No moments survive from a start with parallel spins.", "The band gap is direct, at Γ. The valence bands are as high at X, to within 0.01 eV."]}, "run_times": {"relaxation_and_ground_state": ["The learned potential PET-MAD, first guess at the structure, which DFT may not use (10 atoms): 11 s on 4 vCPUs (AMD EPYC).", "r²SCAN single point, 2 runs (10 atoms): 5 s (6×6×6 k-mesh) and 6 s (4×4×4 k-mesh, spin-polarised) on 4 vCPUs (Intel Xeon).", "r²SCAN relaxation (10 atoms, 4×4×4 k-mesh, 5 steps): 9 s on 4 vCPUs (AMD EPYC).", "r²SCAN single point with band energies, 2 runs (10 atoms, 4×4×4 k-mesh): 7 s (bands at 32 k-points) and 7 s (bands at 11 k-points) on 4 vCPUs.", "Together these used 3.0 vCPU-minutes."]}}